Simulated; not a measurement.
{"formula": "YNiF5", "space_group": "C2/c", "property": "Bader charges", "method": {"name": "r²SCAN+U (U = 2.4 eV on Ni), with Bader's analysis of the density", "program": "our DFT code", "known_error": "In our tests on over 100 crystals, our DFT code's and VASP's mean charges of an element differed by 0.01 e in the median, and by about 0.3 e at most, in perchlorates, where our DFT code's match a calculation with all the electrons."}, "notes": ["A Bader charge is not an oxidation state: in a salt it's usually smaller, and in an alloy it also counts how the atoms share the space.", "Our own script averages the atoms' charges, and gives any maximum of the density on a bond between two like atoms of a non-metal or metalloid to those atoms.", "The remaining notes are on the crystal's structure and ground state.", "In our tests on five chlorides and bromides, the gap in r²SCAN with a U was up to 1.5 eV too narrow. We have tested no fluoride, whose gap may be several eV too narrow.", "r²SCAN+U can choose the wrong magnetic order, or give one to a crystal that really has none."], "structure": {"cell": {"a": 8.955, "b": 6.537, "c": 7.511, "beta": 114.64}, "sites": [["Y", "4e", 0, 0.4449, 0.25], ["Ni", "4a", 0, 0, 0], ["F", "4e", 0, 0.1017, 0.25], ["F", "8f", 0.0104, 0.3099, 0.9655], ["F", "8f", 0.2398, 0.026, 0.6242]], "relaxed_in": "r²SCAN+U (U = 2.4 eV on Ni)", "starting_structure": "a calculated one from the Alexandria database"}, "values": {"mean_charges_e": {"Y": 2.42, "Ni": 1.52, "F": -0.79}, "mean_basin_volumes_Å3": {"Y": 12.2, "Ni": 8.9, "F": 15.6}}, "ground_state": {"method": "r²SCAN+U", "program": "our DFT code", "energy_above_hull_meV_per_atom": 69, "magnetic_order": "antiferromagnetic"}, "run_times": {"this_property": ["Our DFT code, r²SCAN+U single point with Bader charges (14 atoms, 243 k-points, spin-polarised): 51 s on 16 vCPUs (AMD EPYC)."]}}